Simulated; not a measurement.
{"formula": "Ti8C4N3", "space_group": "C2/m", "property": "optical response and colour of a metal", "method": {"name": "r²SCAN", "program": "dft", "known_error": "In our tests on 21 metals, its reflectance near 633 nm missed the measured one by 4 percentage points in the median, but by 19 to 28 in copper, TiN and AuAl₂, and in an earlier test by 38 in VN."}, "notes": ["The spectrum is that of independent particles, without local fields or spin–orbit coupling. The free electrons' damping isn't calculated, but taken as 0.1 eV. The transitions between bands are smeared by 0.1 eV, and their lifetimes, which would smooth peaks and dips, are left out.", "A reflectance is a flat surface's at normal incidence, and the colour is that of its mirror reflection in daylight. They and ε are means over polarisations. The film is free-standing and has that mean ε, and the sunlight is AM1.5G. The sphere is far smaller than the wavelength, and a value for a range is a mean over photon energy. The dip is the lowest clear local minimum from 390 to 750 nm, and its place is only rough.", "The lowest plasmon is taken as the first energy at which ε₁ rises through zero with an ε₂ under 2, or under 5 if that zero is sharp. The strongest peak of energy loss can lie far higher. Over 8 eV ε₁ often grazes zero, so the plasmon can be many eV wide, and another zero could have counted. Its energy hasn't been tested against measurement."], "values": {"unscreened_plasma_energy_of_free_electrons_eV": 3.58, "least_unscreened_plasma_energy_over_polarisations_eV": 3.4, "polarisation_of_plasmon_and_onset": "in the direction in which the crystal conducts best", "lowest_plasmon_eV": 12.3, "interband_onset_eV": null, "reflectance_percent": {"450 nm": 38, "550 nm": 44, "633 nm": 48, "650 nm": 47}, "permittivity_at_633_nm": {"ε1": 1.9, "ε2": 16}, "dip_in_reflectance": {"wavelength_nm": 490, "reflectance_percent": 37}, "interband_ε2": {"0.5 eV": 51, "0.75 eV": 38, "1 eV": 30, "1.25 eV": 21, "1.5 eV": 21, "2 eV": 16, "3 eV": 12, "5 eV": 11}, "colour_CIELAB": {"L*": 72, "a*": 4, "b*": 7, "C*": 8}, "sunlight_absorbed_by_an_opaque_piece_percent": 48, "daylight_through_a_10_nm_film_percent": 34, "width_of_hyperbolic_range_eV": 0.0, "absorption_of_a_small_sphere_in_water_um2_per_um3": {"400 to 700 nm": 16, "700 to 1350 nm": 6.7}, "mean_interband_ε2_from_800_to_2500_nm": 30}, "structure": {"cell": {"a": 8.553, "b": 8.566, "c": 6.044, "beta": 134.91}, "sites": [["Ti", "4g", 0, 0.2473, 0], ["Ti", "4h", 0, 0.2569, 0.5], ["Ti", "4i", 0.2575, 0, 0.4997], ["Ti", "4i", 0.2576, 0, 0.0117], ["C", "2a", 0, 0, 0], ["C", "2d", 0, 0.5, 0.5], ["C", "4e", 0.25, 0.25, 0], ["N", "2b", 0, 0.5, 0], ["N", "4f", 0.25, 0.25, 0.5]], "relaxed_in": "r²SCAN", "starting_structure": "a calculated one from the Alexandria database"}, "ground_state": {"method": "r²SCAN", "program": "dft", "energy_above_hull_meV_per_atom": 30, "magnetic_order": "none"}, "notes_on_the_results": {"notes": ["The free electrons' plasma energy is 3.58 eV (3.8 at 57° from c, 3.5 along b and 3.4 at 12° from a). The plasmon is given for light polarised in the direction in which the crystal conducts best. That polarisation's ε₁ first rises through zero at 1.82 eV, but with an ε₂ of 12 that is too damped to count as a plasmon. The lowest zero that is sharp, or has little loss, is the plasmon at 12.30 eV.", "Up to 8 eV, the mean ε₂ of the transitions between bands has a local peak of 13 at 3.7 eV. For light polarised in the direction in which the crystal conducts best, the ε₂ of the transitions between bands is already over 1 at 0.3 eV, the lowest energy that is looked at, so no onset is given. A clear window, in which it stays under 1 just above the plasmon, is looked for only where the plasmon lies under 5 eV.", "At 633 nm, depending on the polarisation, the reflectance runs from 43 to 52%, a contrast of 9 points.", "The absorption of a small sphere of it in water has no strong, clear peak between 0.5 and 5 eV, but rises to 41 μm² per μm³ by 5 eV. The sphere's plasmon needs ε₁ near −3.5 and a small ε₂.", "From 1.31 eV to 1.82 eV, ε₁ is negative for one polarisation and positive for another, and that is the widest of several such stretches. But to count as hyperbolic it has to be larger in size than ε₂ in both, and no such range is 0.05 eV wide. Within that stretch it comes nearest at 1.51 eV, where ε is −2.9 + 19i nearly perpendicular to the ab plane and 3.2 + 23i at 4° from a."]}, "run_times": {"this_property": ["r²SCAN single point with independent-particle optics (15 atoms, 7×7×7 k-mesh, 93 empty bands): 32 min on 16 vCPUs (AMD EPYC)."]}}